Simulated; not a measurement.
{"defect": "P in place of Si", "passivant": "H", "place": "3.3 Å into the 4H-SiC from interface 1, the Si face, (0001), of 4H-SiC under nitrided SiO₂", "stack": "nitrided SiO₂ on the polar faces of 4H-SiC", "series": ["H beside an impurity on one Si site of 4H-SiC (at Si136) in a stack of nitrided SiO₂ on the polar faces of 4H-SiC, by the impurity", "H beside P on the Si site of 4H-SiC in a stack of nitrided SiO₂ on the polar faces of 4H-SiC, by its depth at interface 1, the Si face, (0001), of 4H-SiC under nitrided SiO₂"], "model": "The clean cell has 283 atoms and is 11.1 × 11.1 Å in the plane. It repeats 15 Å of 4H-SiC and 12 Å of amorphous SiO₂, with no vacuum. In the plane the 4H-SiC has r²SCAN's lattice constant (a = 3.078 Å). The film is one small, fully bonded network of about 2.3 g/cm³, which stands in for the glass. It has five N atoms near interface 1, but its band edges and permittivity are taken as the pure oxide's. Interface 1 has six Si–O and five Si–N bonds to the film, with one C adatom on three Si. Interface 2 has three C–Si and three C–O bonds to the film, with eight threefold N atoms in place of C. The cell is one of 48 networks that were annealed by switching bonds under a model of springs, with three H atoms on chosen sorts of site. The learned potential PET-MAD relaxed the lowest, and r²SCAN chose among eight for a low energy, a clean gap, a small field in the channel and a usual density. The cell was aged until 47 anneals and pushes with PET-MAD proposed nothing that r²SCAN put 0.01 eV lower. r²SCAN then relaxed its atoms and its period. A real interface has many local structures, and this is only one.", "method": "Plane-wave PAW DFT in our DFT code, with waves that fade out about a cutoff of 510 eV and end at 561, the one k-point (¼, ¼, ¼) and 0.01 eV of Gaussian smearing. The meta-GGA r²SCAN and the screened hybrid HSE06 each relaxed all the atoms, at a fixed lattice. The learned potential PET-MAD, which knows no charge, relaxed 50 starts of the bare defect and 80 with the passivant, and proposed their forms. Rough neutral single points, and then the relaxed states' orbitals, suggested which charges could be stable with the Fermi level between about -0.2 and 3.4 eV on HSE06's scale below. No charge past ±4 was tried, nor past ±2 in a cell that differs from the clean one only by an O atom or an added H. r²SCAN relaxed the likeliest forms, and any that were built by rule, with the charge +3, +2, +1, 0 or −1 when bare and +4, +3, +2, +1 or 0 with the passivant. In each charge that the bare defect or the passivated one held, it also relaxed any new form among the lowest two that another learned potential found from those forms and 32 or more distortions. For the bare and the passivated defect that search had two rounds, whose starts and forms are counted together, repeats included. The second had more and other distortions, and handed up to twice as many forms to r²SCAN. HSE06 relaxed the lowest of them, and further starts. Each charge's lowest state was then solved again with a free spin and a search for lower electronic states. A charge counts only if it stays at the defect, and its periodic images are removed by this study's own solution of Komsa and Pasquarello's model for layered dielectrics. The single points are only of the charges that HSE06 holds. So small a cell can't show a shallow level. A layer's band edges are calculated apart, in the same functional on a k-mesh, and lined up by the potential at its inner atoms. They are the bulk material's, and lack a thin layer's confinement, though a monolayer's are those of the lone sheet. A crystal's have r²SCAN's shift from spin–orbit coupling, which nothing else has, and a glass's lie in the tails of its bands. No energy has vibrations or temperature.", "known_errors": "Against 10 measured activation energies of H₂'s reaction with dangling bonds and of the H's loss, with zero-point terms, HSE06 was 0.35 eV off on average (16% of their size). That missed our marks, but beat predicting no change between like cases. The others' mean misses were: HISS 0.36 eV (17%), r²SCAN 0.39 eV (18%). At the Si and Ge of a channel, its barriers counted from H₂ in the gas were on average 0.33 eV too low (21%), and its energies to free an H atom 0.48 eV too high (18%). Some of the measured barriers count from H₂ dissolved in the oxide, which could move that first error by 0.1 eV (6%) either way. Those are all in Si, SiGe, SiC or SiO₂, and no other material's, passivant's or step's energy was checked. r²SCAN's anharmonic X–H stretches were on average 2.6% from 12 measured ones, some of them on free surfaces. That failed our check, as it did no better between like cases than predicting no change. Against 10 measured levels of dangling bonds at Si and SiC under SiO₂, HSE06 was 0.58 eV off on average (28% of the gap). That failed our check, as it did no better between like cases than predicting no change. On Si its +1/0 levels were on average 0.31 eV too low (28%), and its 0/−1 levels 0.13 eV too high (12%). On SiC those of a C adatom over a second-layer C, which may not be the measured centre, were 2.01 eV too high (62%). On the hollow site, which was tried afterwards, its +1/0 level was 0.43 eV too low (13%), and its 0/−1 level 0.92 eV too high (28%). Against 46 measured levels of main-group defects in bulk crystals, placed in the middle of such stacks' channels, HSE06 gave a value for 43, and was 0.13 eV off on average (7% of the gap). That missed our marks, but beat predicting no change between like cases. Against 24 measured levels of transition metals placed likewise, HSE06 was 0.18 eV off on average (13% of the gap). That passed our check. Against 9 measured levels in insulators, which are less surely assigned, HSE06 gave a value for 7, and was 0.54 eV off on average (8% of the insulator's calculated gap), mostly too low. That missed our marks, but beat predicting no change between like cases. Against 36 measured valence offsets at insulators, HSE06 was 0.73 eV off on average (36% of their size), mostly too low. That missed our marks, but beat predicting no change between like cases. HSE06's isotropic hyperfine couplings were a median of 22% from 9 measured ones. That missed our marks, but beat predicting no change between like cases. A 4×4 k-mesh moved r²SCAN's formation energies of seven defects by up to 0.03 eV (about 1%) in a stack on Si that is 12 Å wide, and a Si vacancy's by 0.18 eV (about 5%) in one of 11 Å. The search for forms had one round unless the method says two, and it can miss a lower one, above all in a glass. After one round, a harder search put some charge over 0.1 eV lower in r²SCAN in 18 of 70 random defects, by 0.55 eV on average (19% of those formation energies) and up to 1.3. After two, a third round did so in 8 of 50 others, by 0.47 eV on average (23% of those formation energies) and up to 1.0. A state with fewer than two unpaired electrons had our DFT code's light search for lower electronic states, and its standard one lowered none of 180 such states. In 139 defects, VASP's r²SCAN levels on the same structures differed by 0.02 eV on average (0.8% of the first layer's HSE06 gap). In 73 cases drawn at random, a wider search from another seed found a passivated form over 0.1 eV lower in r²SCAN for 21, by up to 3.44 eV (74% of its binding energy). In 69 cases, VASP's r²SCAN binding energy on the same structures differed by 0.03 eV on average (0.5%).", "notes": ["In HSE06's charge +2 and 0 the passivant isn't bonded to P284, as it is in the rest. A level between the two sorts moves the passivant, which may have a barrier.", "The lone interstitial: In HSE06's charge +1 it brings the new bonds Si106–H284 and C121–H284. In HSE06's charge −1 it brings the new bonds Si76–H284, Si81–H284, Si87–H284 and Si116–H284.", "Bare: At a level outside the gap of 4H-SiC, one of the two charges would in time give its carrier to those bands. It stays at the defect here, since this thin cell's gap is wider or its own atoms hold it.", "With the passivant: In charge +2 it lies 1.8 Å into the 4H-SiC from interface 1, the Si face, (0001), of 4H-SiC under nitrided SiO₂.", "The interstitial H that some binding energies count from isn't at the named place in every charge. In HSE06 its charge −1 lies 7.1 Å into the 4H-SiC."], "conventions": "Edges, levels and orbitals count from each functional's own valence edge of 4H-SiC, where that layer comes nearest to the bare defect, though a lone interstitial inside that layer counts from the edge at its own place. A built-in field makes that edge vary with depth, which moves any energy that changes the charge. A binding energy is what it takes to remove the passivant, and a reaction energy is negative where passivation gives energy off. An energy at an edge or at mid-gap has the Fermi level there in 4H-SiC, and each defect in its lowest held charge. Atoms keep their numbers in the clean stack, added ones follow those, and z runs across the layers. Each near atom is at its periodic image nearest the defect, so a bond may cross the cell's edge. An IAO charge is an atom's charge in our DFT code's intrinsic atomic orbitals.", "band_edges_eV": {"HSE06": {"4H-SiC": {"valence": 0.0, "conduction": 3.13}, "amorphous SiO₂": {"valence": -2.52, "conduction": 4.95}}, "HISS": {"4H-SiC": {"valence": 0.0, "conduction": 3.67}, "amorphous SiO₂": {"valence": -2.9, "conduction": 5.64}}, "TASK": {"4H-SiC": {"valence": 0.0, "conduction": 2.96}, "amorphous SiO₂": {"valence": -2.35, "conduction": 6.15}}, "r²SCAN": {"4H-SiC": {"valence": 0.0, "conduction": 2.6}, "amorphous SiO₂": {"valence": -2.09, "conduction": 4.27}}, "G₀W₀ from HSE06, in the bulk crystal, on HSE06's scale, with no like correction to the defect's levels": {"known_error": "G₀W₀'s edges aren't shown to be better than the hybrids'. It has no vertex terms or vibrations, its gap of Si is 1.41 eV, or 26% over the 1.12 measured at room temperature, and a start from r²SCAN made seven crystals' gaps 6 to 15% narrower.", "4H-SiC": {"valence": -0.68, "conduction": 3.01}}}, "binding_energy_eV": {"against a free H atom": {"with both in charge +1": {"HSE06": 0.67, "HISS": 0.63, "r²SCAN": 0.89}, "with both in charge 0": {"HSE06": 2.34, "HISS": 2.35, "r²SCAN": 2.33}, "at the valence edge": {"HSE06": 1.52, "HISS": 1.8, "r²SCAN": 1.22}, "at mid-gap": {"HSE06": 0.75, "HISS": 0.63, "r²SCAN": 1.03}, "at the conduction edge": {"HSE06": 2.16, "HISS": 2.06, "r²SCAN": 2.27}}, "against interstitial H, as found at one place 4.9 Å into the 4H-SiC": {"at the valence edge, where HSE06 gives that the charge +1": {"HSE06": -0.13, "r²SCAN": -0.1}, "at mid-gap, where HSE06 gives that the charge +1": {"HSE06": 0.66, "r²SCAN": 1.01}, "at the conduction edge, where HSE06 gives that the charge −1": {"HSE06": 0.94, "r²SCAN": 1.12}}}, "reaction_energy_at_mid-gap_eV": {"exchanging atoms with H₂ molecules": {"HSE06": 1.52, "HISS": 1.63, "r²SCAN": 1.3}}, "effect on the gap of 4H-SiC": {"bare, it has a deep level in the gap; with the passivant, it has a deep level in the gap": ["HSE06", "HISS", "TASK", "r²SCAN"]}, "lowest_held_charges_as_the_Fermi_level_rises_through_that_gap": {"bare": {"HSE06": ["+1", "−1"], "HISS": ["+1", "−1"], "TASK": ["+1", "−1"], "r²SCAN": ["+1", "−1"]}, "passivated": {"HSE06": ["+2", "+1", "0"], "HISS": ["+2", "+1", "0"], "TASK": ["+2", "+1", "0"], "r²SCAN": ["+2", "+1", "0"]}}, "charge_transition_levels_eV": {"bare": {"+1/0, which are never the lowest together in HSE06": {"HSE06": 3.17, "HISS": 3.57, "TASK": 2.85, "r²SCAN": 2.59}, "+1/−1": {"HSE06": 3.06, "HISS": 3.48, "TASK": 2.75, "r²SCAN": 2.57}, "0/−1, which are never the lowest together in HSE06": {"HSE06": 2.95, "HISS": 3.38, "TASK": 2.64, "r²SCAN": 2.55}}, "passivated": {"+2/+1": {"HSE06": 0.85, "HISS": 1.16, "TASK": 0.33, "r²SCAN": 0.33}, "+1/0": {"HSE06": 1.49, "HISS": 1.85, "TASK": 1.24, "r²SCAN": 1.16}}}, "agreement_of_the_functionals": {"spread_of_the_binding_energy_at_mid-gap": "0.40 eV, or 53% of HSE06's binding energy", "all_give_the_reaction_with_the_elements_one_sign": true}, "bare_at_mid-gap_in_HSE06": [{"charge": "+1", "net_spin_moment_mu_B": 0, "atoms": [{"atom": "P284", "bonds_angstrom": {"C131": 1.818, "C121": 1.82, "C122": 1.82, "C151": 1.909}, "bond_angles_degrees": [107.4, 108.3, 108.4, 109.9, 110.4, 112.4], "iao_charge": 1.25}], "new_bonds_angstrom": {"C121–P284": 1.82, "C122–P284": 1.82, "C131–P284": 1.82, "C151–P284": 1.91}, "largest_move_of_a_host_atom_angstrom": {"within 5 Å": 0.1, "beyond": 0.03}, "included_correction_for_periodic_images_eV": 0.07}], "passivated_in_HSE06": [{"charge": "+2", "net_spin_moment_mu_B": 0, "atoms": [{"atom": "P284", "bonds_angstrom": {"C131": 1.807, "C122": 1.812, "C121": 1.812, "C151": 1.932}, "bond_angles_degrees": [108.3, 108.8, 109.1, 109.1, 109.7, 111.8], "iao_charge": 1.25}, {"atom": "H285", "bonds_angstrom": {"C159": 1.137, "Si166": 1.742}, "bond_angles_degrees": [109.5], "iao_charge": 0.18}, {"atom": "C159", "bonds_angstrom": {"H285": 1.137, "Si175": 1.893, "Si180": 1.908, "Si144": 1.917}, "bond_angles_degrees": [85.2, 93.2, 110.7, 110.9, 111.0, 142.2], "iao_charge": -0.96, "iao_charge_in_the_clean_stack": -1.07}, {"atom": "Si166", "bonds_angstrom": {"H285": 1.742, "C152": 1.781, "C151": 1.89, "C181": 1.906}, "bond_angles_degrees": [78.9, 98.9, 106.1, 116.5, 122.1, 136.5], "iao_charge": 1.04, "iao_charge_in_the_clean_stack": 1.0}], "new_bonds_angstrom": {"C121–P284": 1.81, "C122–P284": 1.81, "C131–P284": 1.81, "C151–P284": 1.93, "C159–H285": 1.14, "Si166–H285": 1.74}, "broken_bonds_angstrom": {"C159–Si166": 2.38}, "largest_move_of_a_host_atom_angstrom": {"within 5 Å": 0.3, "beyond": 0.04}, "localised_orbitals": [{"eV": 2.39, "spin": "both", "filling": 0.0, "share_on_the_near_atoms": 0.69, "largest_shares": {"Si166": 0.17, "H285": 0.15, "C159": 0.11, "C181": 0.07}}], "included_correction_for_periodic_images_eV": 0.31}, {"charge": "+1", "net_spin_moment_mu_B": 1, "atoms": [{"atom": "P284", "bonds_angstrom": {"H285": 1.749, "C122": 1.774, "C121": 1.782, "C131": 1.783}, "bond_angles_degrees": [101.3, 102.2, 104.8, 114.6, 115.1, 116.1], "iao_charge": 1.02}, {"atom": "H285", "bonds_angstrom": {"C151": 1.162, "P284": 1.749}, "bond_angles_degrees": [178.6], "iao_charge": 0.12}], "new_bonds_angstrom": {"C121–P284": 1.78, "C122–P284": 1.77, "C131–P284": 1.78, "C151–H285": 1.16, "P284–H285": 1.75}, "largest_move_of_a_host_atom_angstrom": {"within 5 Å": 0.57, "beyond": 0.18}, "hirshfeld_spins": {"P284": 0.35, "C151": 0.2}, "hyperfine_couplings_MHz": [{"atom": "P284", "isotope": "P-31", "isotropic": 807.6, "principal_values": [607.8, 608.4, 1206.4]}, {"atom": "H285", "isotope": "H-1", "isotropic": -65.7, "principal_values": [-106.8, -106.6, 16.2]}, {"atom": "C151", "isotope": "C-13", "isotropic": 52.5, "principal_values": [25.7, 25.8, 106.0]}, {"atom": "C122", "isotope": "C-13", "isotropic": 14.1, "principal_values": [8.5, 8.8, 25.0]}], "localised_orbitals": [{"eV": 0.19, "spin": "up", "filling": 1.0, "share_on_the_near_atoms": 0.79, "largest_shares": {"P284": 0.22, "C151": 0.15, "H285": 0.12, "C122": 0.07}}, {"eV": 1.85, "spin": "down", "filling": 0.0, "share_on_the_near_atoms": 0.83, "largest_shares": {"P284": 0.27, "C151": 0.15, "H285": 0.13, "C122": 0.05}}], "included_correction_for_periodic_images_eV": 0.07}, {"charge": "0", "net_spin_moment_mu_B": 0, "atoms": [{"atom": "P284", "bonds_angstrom": {"C122": 1.823, "C131": 1.832, "C121": 1.833}, "bond_angles_degrees": [110.9, 111.0, 112.1], "iao_charge": 0.64}, {"atom": "H285", "bonds_angstrom": {"C151": 1.141}, "iao_charge": 0.16}], "new_bonds_angstrom": {"C121–P284": 1.83, "C122–P284": 1.82, "C131–P284": 1.83, "C151–H285": 1.14}, "largest_move_of_a_host_atom_angstrom": {"within 5 Å": 0.75, "beyond": 0.24}, "localised_orbitals": [{"eV": 1.12, "spin": "both", "filling": 1.0, "share_on_the_near_atoms": 0.85, "largest_shares": {"P284": 0.28, "C151": 0.15, "H285": 0.13, "C122": 0.06}}], "included_correction_for_periodic_images_eV": 0.0, "near_atoms_angstrom": {"P284": [0.03, -0.01, -0.91], "H285": [-0.03, 0.01, 0.91], "C151": [-0.02, 0.03, 2.05], "C121": [-1.65, -0.51, -1.44], "C131": [1.28, -1.27, -1.41], "C122": [0.49, 1.64, -1.54], "Si166": [-1.22, 1.45, 1.92], "Si167": [1.76, 0.48, 2.06], "Si172": [-0.43, -1.77, 2.1], "C152": [-0.81, 2.83, 0.72], "Si139": [2.12, 2.16, -0.69], "Si147": [2.98, -0.76, -0.69], "Si137": [-0.83, 2.88, -1.02], "C159": [-2.9, 0.75, 1.16], "C165": [-2.09, -2.18, 1.23], "Si106": [-1.69, -0.53, -3.32], "Si116": [1.31, -1.28, -3.3], "Si107": [0.48, 1.68, -3.38], "C91": [0.02, -0.06, -3.95]}}], "hydrogen's_vibrations_in_r²SCAN": {"charge": "0", "stretches_with_only_that_bond's_atoms_moving_per_cm": [{"bond": "C151–H285", "length_angstrom": 1.153, "with_H": {"harmonic": 2064, "anharmonic_fundamental": 1672}, "with_D": {"harmonic": 1516, "anharmonic_fundamental": 1284}}], "harmonic_modes_of_its_H_with_all_other_atoms_held_per_cm": [1072, 1111, 2000], "their_zero_point_energy_eV": {"H": 0.259, "D": 0.183}}, "higher_forms_with_the_passivant": {"charge +2": {"HSE06": [{"eV_higher": 0.24, "net_spin_moment_mu_B": 0, "new_bonds_angstrom": {"C121–P284": 1.73, "C122–P284": 1.72, "C131–P284": 1.73, "C151–H285": 1.13, "P284–H285": 1.79}}], "r²SCAN": [{"eV_higher": 0.07, "net_spin_moment_mu_B": 0, "new_bonds_angstrom": {"C121–P284": 1.74, "C122–P284": 1.73, "C131–P284": 1.74, "C151–H285": 1.15, "P284–H285": 1.76}}, {"eV_higher": 0.19, "net_spin_moment_mu_B": 0, "new_bonds_angstrom": {"C121–P284": 1.81, "C122–P284": 1.79, "C131–P284": 1.82, "C151–P284": 1.9, "C151–H285": 1.1, "Si172–H285": 1.72}, "broken_bonds_angstrom": {"C151–Si172": 2.65}}, {"eV_higher": 0.62, "net_spin_moment_mu_B": 0, "new_bonds_angstrom": {"C121–P284": 1.84, "C121–H285": 1.12, "C122–P284": 1.81, "C131–P284": 1.8, "Si144–H285": 1.72, "C151–P284": 1.91}}]}, "charge +1": {"r²SCAN": [{"eV_higher": 0.66, "net_spin_moment_mu_B": 1, "new_bonds_angstrom": {"C121–P284": 1.84, "C122–P284": 1.82, "C131–P284": 1.83, "C151–P284": 1.92, "C159–H285": 1.12, "Si166–H285": 1.74}, "broken_bonds_angstrom": {"C159–Si166": 2.8}}, {"eV_higher": 0.92, "net_spin_moment_mu_B": 1, "new_bonds_angstrom": {"C121–P284": 1.82, "C122–P284": 1.83, "C131–P284": 1.81, "C151–P284": 1.84, "C151–H285": 1.12, "Si166–H285": 1.71}, "broken_bonds_angstrom": {"C151–Si166": 2.8}}, {"eV_higher": 1.6, "net_spin_moment_mu_B": 1, "new_bonds_angstrom": {"C121–P284": 1.83, "C122–P284": 1.84, "C131–P284": 1.85, "C151–P284": 1.95, "Si166–H285": 1.76}}]}, "charge 0": {"r²SCAN": [{"eV_higher": 0.6, "net_spin_moment_mu_B": 0, "new_bonds_angstrom": {"C121–P284": 1.84, "C122–P284": 1.98, "C131–P284": 1.84, "C151–P284": 1.96, "P284–H285": 1.57}}, {"eV_higher": 0.85, "net_spin_moment_mu_B": 0, "new_bonds_angstrom": {"C121–P284": 1.85, "C122–P284": 1.85, "C131–P284": 1.99, "C151–P284": 1.98, "P284–H285": 1.48}}, {"eV_higher": 1.22, "net_spin_moment_mu_B": 0, "new_bonds_angstrom": {"C121–P284": 1.85, "C122–P284": 1.84, "C131–P284": 1.85, "C151–P284": 1.78, "C159–H285": 1.09}, "broken_bonds_angstrom": {"C151–Si166": 2.69, "C159–Si166": 2.96}}]}}, "charges_tried_and_not_held_with_the_passivant": {"r²SCAN": {"+4": "a hole lay in the stack's own filled states, wholly or in part", "+3": "a hole lay in the stack's own filled states, wholly or in part"}}, "run_times": ["r²SCAN relaxation in our DFT code, 20 runs (283 to 284 atoms): 42 to 168 s each on 16 vCPUs (AMD EPYC).", "search of the defect's forms with the learned potential PET-MAD, 6 runs (283 to 284 atoms): 271 to 1,060 s each on 16 vCPUs (AMD EPYC, Intel Xeon).", "r²SCAN single point with a search for lower states in our DFT code, 4 runs (283 to 284 atoms): 96 to 129 s each on 16 vCPUs (AMD EPYC).", "r²SCAN rough single points on the proposed forms in our DFT code, 17 runs (283 to 284 atoms): 34 to 222 s each on 16 vCPUs (AMD EPYC, AMD EPYC 9755, Intel Xeon).", "r²SCAN relaxation in our DFT code, 33 runs (283 to 284 atoms): 10 to 19 s each on one H100.", "relaxations with a learned potential, and not DFT, 18 runs (283 to 284 atoms): 4 to 16 s each on one shared H100.", "r²SCAN single point with a search for lower states in our DFT code, 6 runs (283 to 284 atoms): 11 to 28 s each on one H100.", "HSE06 relaxation in our DFT code, 6 runs (283 to 284 atoms): 188 to 584 s each on 16 vCPUs (AMD EPYC).", "HSE06 single point with a search for lower states in our DFT code, 8 runs (283 to 284 atoms): 31 to 38 s each on one H100.", "HSE06 relaxation in our DFT code, 9 runs (283 to 284 atoms): 15 to 31 s each on one H100.", "HISS single point with a search for lower states in our DFT code, 6 runs (283 to 284 atoms): 47 to 52 s each on one H100.", "HISS single point with a search for lower states in our DFT code (283 atoms): 56 s on one H200.", "TASK single point with a search for lower states in our DFT code, 6 runs (283 to 284 atoms): 11 to 16 s each on one H100.", "TASK single point with a search for lower states in our DFT code (283 atoms): 86 s on 16 vCPUs (AMD EPYC).", "r²SCAN displacements of hydrogen in our DFT code (284 atoms): 496 s on 16 vCPUs (Intel Xeon 6975P-C).", "HSE06 relaxation in our DFT code (284 atoms): 21 s on one H200.", "HSE06 single point with a search for lower states in our DFT code, 2 runs (284 atoms): 29 to 39 s each on one H200."]}